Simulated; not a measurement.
{"formula": "Ca4Mn2Al2O11", "space_group": "Fmmm", "property": "band gap", "method": {"name": "HSE06, without phonons or spin–orbit coupling", "program": "dft", "known_error": "In our tests on 44 magnetic insulators of 3d metals, HSE06 missed the measured gap, mostly an edge of absorption, by 0.7 eV on average, and was usually too wide."}, "notes": ["Whether the gap is direct is judged in the zone of the magnetic cell, which is twice as large as the crystal's primitive cell and folds its bands.", "HSE06 can hold up moments and open a false gap in a compound that is really a metal, as many with one d electron or a mixed valence are.", "The remaining notes are on the crystal's structure and ground state.", "r²SCAN+U can choose the wrong magnetic order, or give one to a crystal that really has none."], "values": {"band_gap_eV": 1.07, "gap_type": "direct", "least_direct_gap_eV": 1.07, "sizes_of_the_largest_moments_within_atomic_spheres_μB": {"Mn": 2.46}}, "structure": {"cell": {"a": 7.451, "b": 7.592, "c": 29.24}, "sites": [["Ca", "16m", 0, 0.2216, 0.0711], ["Ca", "16m", 0, 0.2484, 0.1933], ["Mn", "16n", 0.2424, 0, 0.3754], ["Al", "8d", 0.25, 0, 0.25], ["Al", "8g", 0.3243, 0, 0], ["O", "8f", 0.25, 0.25, 0.25], ["O", "8h", 0, 0.3353, 0], ["O", "8i", 0, 0, 0.1315], ["O", "8i", 0, 0, 0.2411], ["O", "8i", 0, 0, 0.3927], ["O", "16j", 0.25, 0.25, 0.1215], ["O", "16n", 0.2013, 0, 0.3157], ["O", "16n", 0.2115, 0, 0.0524]], "relaxed_in": "r²SCAN+U (U = 1.7 eV on Mn)", "starting_structure": "a calculated one from the Alexandria database"}, "ground_state": {"method": "r²SCAN+U", "program": "dft", "energy_above_hull_meV_per_atom": 43, "band_gap_eV": 0.12, "magnetic_order": "antiferromagnetic"}, "run_times": {"this_property": ["HSE06 single point with band energies, 2 runs (76 atoms, 9 k-points, spin-polarised): 53 s (bands at 1 k-point) and 89 s (bands at 5 k-points) on 32 vCPUs (AMD EPYC)."]}}